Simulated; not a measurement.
{"formula": "Pt2Se3", "space_group": "R-3m", "property": "phonon spectrum", "method": {"name": "harmonic phonons by finite displacements in r²SCAN+rVV10", "program": "The DFT code for the forces and phonopy 4.13 for the interpolation, with our own scripts for the force constants and sums", "known_error": "In our tests on crystals that r²SCAN makes metals without moments, the entropy at 298 K was typically 2% from the measured one and at worst 13% too low (13 crystals), the highest optical frequency at Γ, without any longitudinal shift, typically 4% and at worst 14% (14), and the zone's boundary wasn't tested."}, "notes": ["The force constants are from frozen waves at 8 distinct wavevectors, on a superlattice that is at least 14 Å across. The softest waves were calculated again with more k-points.", "The electrons are smeared by 0.15 eV, which weakens any anomaly that comes from the Fermi surface.", "The sums over the modes are given whether or not the crystal survives to each temperature, and leave out anharmonicity, thermal expansion and the electrons' part.", "The k-points can move a metal's low modes far: in our tests a denser mesh raised one by half in one metal, and made a large imaginary one real in another.", "An instability that the Fermi surface causes between the calculated wavevectors could be missed, as could a weak one to a uniform strain.", "The Debye temperature is that of a Debye spectrum with the same mean frequency, and can lie far from the usual one, which rests on the sound waves.", "The dispersion's lines are in the reciprocal axes of the conventional cell, and run from Γ up to the wave that doubles the primitive cell. A point with * is interpolated, which is least sure for the lowest branches, and can make a real mode imaginary.", "Wavevectors q are in the reciprocal axes of the conventional cell.", "The values leave out spin–orbit coupling."], "values": {"has_imaginary_modes": false, "highest_frequency_cm-1": 229, "optical_frequencies_at_gamma_cm-1": [26, 26, 29, 29, 35, 38, 110, 110, 133, 172, 172, 172, 172, 187, 189, 189, 205, 207, 212, 213, 213, 218, 218, 224, 226, 226, 229], "frequencies_at_zone_boundary_cm-1": {"q = (0, 0, 3/2)": [15, 15, 16, 17, 17, 25, 32, 32, 43, 110, 110, 133, 171, 171, 173, 173, 186, 189, 189, 205, 206, 212, 212, 212, 218, 218, 225, 226, 226, 229], "q = (0, 1/2, 1)": [74, 75, 92, 95, 102, 105, 105, 119, 123, 130, 160, 161, 162, 163, 163, 164, 177, 187, 193, 207, 209, 211, 212, 214, 217, 220, 221, 221, 222, 224], "q = (1/2, 0, 1/2)": [74, 75, 91, 97, 101, 105, 106, 119, 123, 130, 160, 161, 162, 162, 163, 164, 177, 187, 193, 207, 209, 212, 212, 213, 218, 219, 221, 222, 222, 224]}, "dispersion_cm-1": {"(ζ, 0, 0)": {"ζ = 0": [0, 0, 0, 26, 26, 29, 29, 35, 38, 110, 110, 133, 172, 172, 172, 172, 187, 189, 189, 205, 207, 212, 213, 213, 218, 218, 224, 226, 226, 228], "ζ = 3/4": [46, 48, 49, 56, 64, 69, 73, 99, 102, 115, 120, 132, 176, 178, 179, 188, 193, 194, 196, 202, 206, 210, 211, 211, 213, 216, 219, 221, 221, 222], "ζ = 3/2": [74, 75, 92, 95, 102, 105, 105, 119, 123, 130, 160, 161, 162, 163, 163, 164, 177, 187, 193, 207, 209, 211, 212, 214, 217, 220, 221, 221, 222, 224]}, "(ζ, ζ, 0)": {"ζ = 0": [0, 0, 0, 26, 26, 29, 29, 35, 38, 110, 110, 133, 172, 172, 172, 172, 187, 189, 189, 205, 207, 212, 213, 213, 218, 218, 224, 226, 226, 228], "ζ = 1/3*": [81, 81, 88, 95, 100, 119, 129, 129, 140, 141, 146, 146, 173, 174, 174, 175, 176, 187, 205, 205, 206, 208, 211, 212, 212, 213, 214, 214, 216, 217], "ζ = 1/2": [74, 75, 92, 95, 102, 105, 105, 119, 123, 130, 160, 161, 162, 163, 163, 164, 177, 187, 193, 207, 209, 211, 212, 214, 217, 220, 221, 221, 222, 224]}, "(0, 0, ζ)": {"ζ = 0": [0, 0, 0, 26, 26, 29, 29, 35, 38, 110, 110, 133, 172, 172, 172, 172, 187, 189, 189, 205, 207, 212, 213, 213, 218, 218, 224, 226, 226, 228], "ζ = 3/4*": [8, 8, 10, 23, 23, 30, 31, 31, 42, 110, 110, 133, 171, 171, 173, 173, 187, 189, 189, 205, 207, 212, 213, 213, 218, 218, 225, 226, 226, 229], "ζ = 3/2": [15, 15, 16, 17, 17, 25, 32, 32, 43, 110, 110, 133, 171, 171, 173, 173, 186, 189, 189, 205, 206, 212, 212, 212, 218, 218, 225, 226, 226, 229]}}, "density_of_states": {"bin_width_cm-1": 20, "percent_of_modes": [0, 2, 4, 7, 8, 7, 9, 3, 11, 11, 31, 7]}, "mean_frequency_cm-1": 159, "mean_frequency_by_element_cm-1": {"Pt": 135, "Se": 175}, "debye_temperature_of_the_mean_frequency_K": 305, "widest_gap_cm-1": 0, "zero_point_energy_meV_per_atom": 29.6, "vibrational_free_energy_meV_per_atom": {"50 K": 29, "100 K": 25, "200 K": 5, "298 K": -26, "600 K": -164, "1000 K": -406}, "vibrational_entropy_J_per_K_mol_atoms": {"50 K": 3.8, "100 K": 11.9, "200 K": 25.5, "298 K": 34.7, "600 K": 51.6, "1000 K": 64.3}, "isochoric_heat_capacity_J_per_K_mol_atoms": {"50 K": 7.2, "100 K": 16.2, "200 K": 22.1, "298 K": 23.6, "600 K": 24.6, "1000 K": 24.8}, "isochoric_specific_heat_at_298_K_J_per_g_K": 0.188, "mean_on_site_force_constant_N_per_m": {"Pt": 250, "Se": 154}, "rms_displacement_along_one_axis_at_298_K_Å": {"Pt": 0.08, "Se": 0.087}, "rms_displacement_along_one_axis_at_0_K_Å": {"Pt": 0.029, "Se": 0.038}, "rms_displacement_by_axis_at_298_K_Å": {"Pt": {"c": 0.095, "perpendicular to c": 0.071}, "Se": {"c": 0.098, "perpendicular to c": 0.08}}}, "structure": {"cell": {"a": 3.74, "c": 50.134}, "sites": [["Pt", "6c", 0, 0, 0.0517], ["Pt", "6c", 0, 0, 0.1508], ["Se", "6c", 0, 0, 0.2558], ["Se", "6c", 0, 0, 0.3594], ["Se", "6c", 0, 0, 0.4615]], "relaxed_in": "r²SCAN+rVV10", "starting_structure": "a calculated one, made by putting other elements into a structure from the Materials Project or the Crystallography Open Database and relaxing it with the learned potential PET-OMat"}, "ground_state": {"method": "r²SCAN+rVV10", "program": "dft", "energy_above_hull_meV_per_atom": 16, "magnetic_order": "none"}, "notes_on_the_results": {"notes": ["The zone's boundary is listed only where a wave doubles the cell. The softest mode there has 68% of its kinetic energy on Pt and 32% on Se, and moves the atoms mostly perpendicular to c.", "The spectrum has no gap wider than 6 cm⁻¹."]}, "run_times": {"this_property": ["r²SCAN+rVV10 single point, 78 runs: from 6 s (10 atoms, 512 k-points) to 5.1 min (40 atoms, 128 k-points) on 16 vCPUs, summing to 2.2 h.", "phonopy, phonon spectrum and thermal properties from given force constants (10 atoms): 2 s on 4 vCPUs (Intel Xeon).", "phonopy, phonon density of states from given force constants (10 atoms): 1 s on 4 vCPUs (Intel Xeon).", "phonopy, phonon dispersion from given force constants (10 atoms): 1 s on 4 vCPUs (Intel Xeon).", "Together these used 35 vCPU-hours."]}}